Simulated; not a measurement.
{"formula": "La2Au3Ge5", "space_group": "Ibam", "property": "electric field gradients and quadrupole couplings", "method": {"name": "r²SCAN", "program": "dft", "known_error": "These runs use's own PAW data, which differ from the ground state's."}, "notes": ["The gradients are for atoms at rest. Vzz is the tensor's principal value of largest size. A coupling is the size of eQVzz/h, for the isotope's tabulated quadrupole moment Q (Stone, IAEA, INDC(NDS)-0833, 2021). A site's number counts its element's sites in the structure's order.", "Spin–orbit coupling is left out, which can move the gradients at and beside Au. In our tests it moved some heavy elements' by next to nothing, and Bi's in Bi₂Se₃ by over half."], "caution": "Some of these results are doubtful; see the notes after them.", "values": {"sites": {"La": {"Vzz_1e21_V_per_m2": -2.04, "asymmetry": 0.18, "isotope": "139La", "quadrupole_coupling_size_MHz": 10.2, "highest_NQR_line_MHz": 2.17}, "Au1": {"Vzz_1e21_V_per_m2": -16.5, "asymmetry": 0.11, "Vzz_axis": "along a", "isotope": "197Au", "quadrupole_coupling_size_MHz": 218, "highest_NQR_line_MHz": 109}, "Au2": {"Vzz_1e21_V_per_m2": -3.55, "asymmetry": 0.46, "Vzz_axis": "along a (towards a neighbouring Ge)", "isotope": "197Au", "quadrupole_coupling_size_MHz": 47.0, "highest_NQR_line_MHz": 24.3}, "Ge1": {"Vzz_1e21_V_per_m2": -9.15, "asymmetry": 0.13, "isotope": "73Ge", "quadrupole_coupling_size_MHz": 43.4, "highest_NQR_line_MHz": 7.22}, "Ge2": {"Vzz_1e21_V_per_m2": -8.88, "asymmetry": 0.3, "isotope": "73Ge", "quadrupole_coupling_size_MHz": 42.1, "highest_NQR_line_MHz": 6.96}, "Ge3": {"Vzz_1e21_V_per_m2": 3.83, "asymmetry": 0.82, "isotope": "73Ge", "quadrupole_coupling_size_MHz": 18.2, "highest_NQR_line_MHz": 2.86}}}, "structure": {"cell": {"a": 10.143, "b": 12.779, "c": 6.561}, "sites": [["La", "8j", 0.2407, 0.3786, 0], ["Au", "4a", 0, 0, 0.25], ["Au", "8j", 0.1196, 0.6325, 0], ["Ge", "4b", 0.5, 0, 0.25], ["Ge", "8g", 0, 0.2389, 0.25], ["Ge", "8j", 0.1347, 0.1182, 0]], "relaxed_in": "r²SCAN", "starting_structure": "a calculated one from the Alexandria database"}, "ground_state": {"method": "r²SCAN", "program": "dft", "energy_above_hull_meV_per_atom": 66, "magnetic_order": "none"}, "notes_on_the_results": {"notes": ["At Au2, a coarser mesh of k-points changes the gradient by 20%.", "By Löwdin's projections in the DFT code, Au1's d orbitals hold 9.58 electrons, and dxy + dx²−y² − (dxz + dyz)/2 − dz² is +0.02, with z along the axis of Vzz; Au2's d orbitals hold 9.53 electrons, and dxy + dx²−y² − (dxz + dyz)/2 − dz² is +0.01, with z along the axis of Vzz. These counts move charge from anions to cations, so they compare only between sites with like neighbours, and to about 0.03 electron. A positive imbalance makes Vzz more positive, but uneven p orbitals, which aren't counted, often outweigh it.", "The gradient at Au1 and Au2 is less sure than the known error says. Those of linear gold(I) were 11 to 38% too small, and those of square-planar gold(III) up to 1.9 mm/s off, most of all where the measured one is near zero.", "At La, Ge1, Ge2 and Ge3, a coarser mesh of k-points may change the gradient by up to a quarter, or by 0.04 × 10²¹ V/m² where it is small.", "Where the asymmetry is near 1, Vzz's sign and axis say little."]}, "run_times": {"this_property": ["r²SCAN single point with electric field gradients (20 atoms, 540 k-points): 93 s on 16 vCPUs (Intel Xeon).", "r²SCAN single point with electric field gradients on a coarser k-mesh as a check (20 atoms, 256 k-points): 1.7 min on 4 vCPUs (Intel Xeon).", "r²SCAN single point (20 atoms, 256 k-points): 52 s on 16 vCPUs (Intel Xeon).", "Together these used 45 vCPU-minutes."]}}